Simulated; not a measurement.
{"formula": "MgNi2IrO6", "space_group": "R3", "property": "orbital make-up of the electronic states", "method": {"name": "r²SCAN+U (U = 2.4 eV on Ni), with Löwdin's projections of the states", "program": "our DFT code", "known_error": "In our tests on eleven compounds of Cr to Ni, VASP's U, which acts on other orbitals than our DFT code's, gave the d states 1 to 9 points more of the valence edge, in one made the lowest empty state another band's, and moved the d states' centre up by up to 0.4 eV and the anion's p down by up to 0.6 in the five where those were compared, while another choice of orbitals often changes a share by 10 to 60% of itself."}, "notes": ["Our DFT code projects the states on free atoms' orbitals, made orthogonal by Löwdin's method, and our own script averages over energy, so counts and shares are approximate.", "A shell's centre is the mean energy of the middle 80% of its filled states, over all its element's atoms, and its marks are the means around their 10% and 90% points. Its count includes its share of the bonds, so a formally empty shell has one too.", "What a shell has below the lowest energy that is counted, as in the 2s bands of N, O and F, is left out, so its count can be short.", "Energies are from the valence-band top, and states are counted down to −12 eV. A shell may have gaps between its marks, so its centre is a mean and needn't be a level. Weight in a distant band can pull a mark far out, and the centre too.", "The U lowers the filled states of the shell that it acts on and raises the empty ones, so these figures depend on its size.", "The shares of the highest filled and the lowest empty state are means over any states that are degenerate with them. Those within 0.3 eV can differ, since a flatter band nearby can outweigh that state.", "The rest of the states lies in shells that aren't named, such as most elements' outer s, or in no orbital, as between the atoms. Most metals' empty p shells aren't projected on, so their neighbours' counts and shares take in part of that weight.", "These states are calculated without spin–orbit coupling, which would split Ir 5d, and could mix or swap the make-up of the band edges.", "The remaining notes are on the crystal's structure and ground state.", "The ground state's two gaps alone don't show whether spin–orbit coupling has inverted the bands.", "With spin–orbit coupling a gap in r²SCAN+U is usually too narrow, unless the bands are inverted, so it needn't be nearer the real one than the gap without.", "The magnetic orders were compared without spin–orbit coupling, which is strong on Ir, and can change which is lowest.", "r²SCAN+U can choose the wrong magnetic order, or give one to a crystal that really has none."], "caution": "The crystal's structure or ground state is in some doubt; see the notes after the results.", "values": {"filled_shells": {"Ni 3d": {"electrons_per_atom": 8.2, "centre_eV": -3.06, "lower_mark_eV": -5.8, "upper_mark_eV": -1.2}, "Ir 5d": {"electrons_per_atom": 6.1, "centre_eV": -4.82, "lower_mark_eV": -7.2, "upper_mark_eV": -0.6}, "O 2p": {"electrons_per_atom": 5.1, "centre_eV": -3.62, "lower_mark_eV": -6.7, "upper_mark_eV": -0.9}}, "shares_within_0.3_eV_of_the_valence_band_top_percent": {"O 2p": 63, "Ni 3d": 19, "Ir 5d": 16, "the rest": 2}, "shares_within_0.3_eV_of_the_conduction_band_bottom_percent": {"Ir 5d": 49, "O 2p": 41, "Ni 3d": 4, "the rest": 5}, "shares_of_the_highest_filled_state_percent": {"O 2p": 64, "Ni 3d": 21, "Ir 5d": 13, "the rest": 1}, "shares_of_the_lowest_empty_state_percent": {"Ir 5d": 56, "O 2p": 36, "Ni 3d": 3, "the rest": 6}, "other_spins_edge_below_the_valence_band_top_eV": 0.22, "other_spins_edge_above_the_conduction_band_bottom_eV": 2.79, "top_and_bottom_have_opposite_spins": false}, "structure": {"cell": {"a": 5.07, "c": 13.724}, "sites": [["Mg", "3a", 0, 0, 0], ["Ni", "3a", 0, 0, 0.2034], ["Ni", "3a", 0, 0, 0.7083], ["Ir", "3a", 0, 0, 0.5094], ["O", "9b", 0.0074, 0.3596, 0.7725], ["O", "9b", 0.0379, 0.6679, 0.2681]], "relaxed_in": "r²SCAN+U (U = 2.4 eV on Ni)", "starting_structure": "a calculated one from the Alexandria database"}, "ground_state": {"method": "r²SCAN+U", "program": "our DFT code", "energy_above_hull_meV_per_atom": 37, "magnetic_order": "ferrimagnetic"}, "notes_on_the_results": {"notes": ["The remaining notes are on the crystal's structure and ground state.", "The electrons with a U may settle in several states, and this is the lowest that a search found in this cell.", "The crystal has moments on Ir, which has no U, and in our tests on such compounds the gap in r²SCAN+U was typically a third of HSE06's."]}, "run_times": {"this_property": ["Our DFT code, r²SCAN+U single point with density of states (10 atoms, 7×7×7 k-mesh, 13×13×13 k-mesh for the density of states, spin-polarised): 73 s on 16 vCPUs (AMD EPYC)."]}}